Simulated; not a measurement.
{"formula": "Pd8Zn", "space_group": "I4/mmm", "property": "relaxed structure and formation energy", "method": {"name": "r²SCAN", "program": "dft", "known_error": "On alloys and other crystals with few anions or none in our tests, it missed measured formation enthalpies by 0.05 eV per atom and volumes by 1.5% on average. Its competing phases and elements may have used any of our builds. Put on one zero, their energies agreed within 0.13 meV per atom in nine of ten, but about one magnetic run in fifty ended in another state."}, "notes": ["A learned potential took the relaxation's first steps, and DFT finished it. No distortion of lower symmetry was looked for, except any that an order of spins or orbitals brings, so the crystal may be unstable against one.", "The hull is built from a list of measured and predicted phases of these elements, in the same method. Most of those were relaxed by a learned potential and then loosely by DFT, which in a few left the potential's cell as it was.", "In our tests the cohesive energies of 22 transition metals missed by 0.4 eV per atom on average, and a compound carries its elements' errors in proportion.", "The states at the Fermi level are averaged over about 0.1 eV.", "A label such as Pd1 counts that element's sites, in the structure's order.", "The formation energy is relative to fcc Pd (ferromagnetic in r²SCAN, unlike the real metal; the moments lower that metal by about 10 meV per Pd atom) and hcp Zn.", "Our list of phases has no other structure of this formula, so none was compared."], "values": {"formation_energy_eV_per_atom": -0.166, "energy_above_hull_meV_per_atom": 0, "cohesive_energy_eV_per_atom": 3.97, "band_gap_eV": 0.0, "states_at_fermi_level_per_eV_per_atom": 1.39, "unenhanced_sommerfeld_coefficient_mJ_per_K2_per_mol_of_atoms": 3.29, "density_g_per_cm3": 11.49, "volume_Å3_per_atom": 14.72, "magnetic_order": "none", "list_of_orders": [{"order": "parallel spins", "energy_meV_per_magnetic_atom": -0.7}, {"order": "no moments", "energy_meV_per_magnetic_atom": 0}], "dimensions_of_bonding": 3, "is_polar": false, "nearest_neighbours_Å": {"Pd–Pd": 2.72, "Pd–Zn": 2.72}, "neighbours": {"Pd1": "10 Pd (2 at 2.72, 4 at 2.73 and 4 at 2.79 Å) and 2 Zn at 2.72 Å [cuboctahedron]", "Pd2": "11 Pd at 2.73 to 2.80 Å and 1 Zn at 2.74 Å [cuboctahedron]", "Zn": "12 Pd (8 at 2.72 and 4 at 2.74 Å) [cuboctahedron]"}, "shortest_distances_of_other_pairs_Å": {"Zn–Zn": 3.86}, "lowest_mixture_of_other_formulas": [{"formula": "Pd5Zn", "space_group": "Cmmm", "share_of_atoms": 0.667, "formation_energy_eV_per_atom": -0.24, "structure_is_from": "OQMD"}, {"formula": "Pd", "share_of_atoms": 0.333}], "energy_above_that_mixture_meV_per_atom": -5}, "structure": {"cell": {"a": 8.286, "c": 3.859}, "sites": [["Pd", "8h", 0.3361, 0.3361, 0], ["Pd", "8i", 0.3307, 0, 0], ["Zn", "2a", 0, 0, 0]], "relaxed_in": "r²SCAN", "before_relaxation": {"source": "a calculated one from the Open Quantum Materials Database", "space_group": "I4/mmm", "cell": {"a": 8.368, "c": 3.915}, "sites": [["Pd", "8h", 0.3355, 0.3355, 0], ["Pd", "8i", 0.331, 0, 0], ["Zn", "2a", 0, 0, 0]]}}, "notes_on_the_results": {"notes": ["The relaxed crystal is itself among the listed phases, one from OQMD.", "This is the lowest state found from seven collinear starts. The list's distances and energies, per Pd, are from rougher runs with fewer k-points, on the structure relaxed from parallel spins. With the two compared states relaxed and with the full k-points, the lowest of them loses its moments."]}, "run_times": {"relaxation_and_ground_state": ["The learned potential PET-MAD, first guess at the structure, which DFT may not use (9 atoms): 14 s on 4 vCPUs (AMD EPYC).", "r²SCAN single point, 9 runs (9 atoms): from 9 s (320 k-points, light settings) to 49 s (648 k-points, spin-polarised) on 4 vCPUs (AMD EPYC), summing to 3.1 min.", "r²SCAN single point, 4 runs (spin-polarised, light settings): from 11 s (18 atoms, 160 k-points) to 33 s (9 atoms, 320 k-points) on 16 vCPUs (AMD EPYC), summing to 73 s.", "r²SCAN relaxation (9 atoms, 320 k-points, 8 steps): 15 s on 4 vCPUs (AMD EPYC).", "r²SCAN single point with band energies (9 atoms, 320 k-points, bands at 159 k-points): 22 s on 4 vCPUs (AMD EPYC).", "Together these used 35 vCPU-minutes."]}}